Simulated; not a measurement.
{"formula": "C12H36Cl2MoP4", "space_group": "I-42m", "property": "lattice thermal conductivity", "of": {"temperature_K": 300}, "method": {"name": "the phonons' Boltzmann equation with three-phonon, four-phonon and isotope scattering but none by spins, and wave-like tunnelling between branches, on forces from r²SCAN+rVV10", "program": "The DFT code, phono3py 4.13 and FourPhonon 1.3, with our own scripts for the force constants", "known_error": "In our tests near 300 K, some in PBEsol, crystals that were too anharmonic for this method or had imaginary modes came out at 0.3 to 4 times the measured value."}, "notes": ["The crystal is taken as perfectly ordered, and any mixing of its elements on one kind of site, as in a solid solution, would usually lower the conductivity, and greatly if their masses differ widely.", "The forces are those of the ferromagnetic state that was calculated, at 0 K. Heat that the spins carry is left out, and so is their scattering of phonons. That scattering would lower the lattice's part, above all where the spins are disordered. In our test at 300 K, MnF₂, MnO and MnTe, and NiO and Fe₂O₃ with a U, came out at 0.7 to 1.4 times their measured conductivities, but Cr₂O₃ at 3.4 times.", "An element's sites are numbered in the order in which the structure lists them.", "Wavevectors q are in the reciprocal axes of the conventional cell.", "The remaining notes are on the crystal's structure and ground state.", "Without a U, the gap in r²SCAN+rVV10 of a compound with moments on an open d shell can be several times too narrow.", "r²SCAN+rVV10 can choose the wrong magnetic order, or give one to a crystal that really has none."], "caution": "Some of these results are doubtful; see the notes after them.", "structure": {"cell": {"a": 9.385, "c": 11.92}, "sites": [["Mo", "2a", 0, 0, 0], ["C", "8i", 0.2283, 0.2283, 0.4163], ["C", "16j", 0.1293, 0.3378, 0.1197], ["P", "8i", 0.1846, 0.1846, 0.0348], ["H", "8i", 0.1496, 0.1496, 0.4437], ["H", "16j", 0.056, 0.4047, 0.0725], ["H", "16j", 0.0738, 0.2981, 0.1938], ["H", "16j", 0.0988, 0.2786, 0.6454], ["H", "16j", 0.1758, 0.3083, 0.3646], ["Cl", "4e", 0, 0, 0.2081]], "relaxed_in": "r²SCAN+rVV10", "starting_structure": "a calculated one from the Materials Project"}, "values": {"conductivity_W_per_m_K": null}, "ground_state": {"method": "r²SCAN+rVV10", "program": "dft", "energy_above_hull_meV_per_atom": 42, "magnetic_order": "ferromagnetic", "kind_of_order_is_decided_in_this_method": false}, "notes_on_the_results": {"notes": ["The conductivity isn't settled, since at 300 K the calculated widths of its phonons are on average 84.9% of their frequencies, counting none as over 100%, and we trust this perturbation theory only up to 8%. Without four-phonon scattering, whose calculated rates are unsure once they are so high, the mean width would be 16.2%. The fitted force constants give no imaginary phonon.", "Much of the heat would pass by tunnelling between modes, which this method overestimates in a crystal of weakly bound layers, chains or molecules. The solution itself came to 8.32 W/(m K), as a mean over directions. That and the figures below may be far off, and count as no values. In our tests, crystals that were too anharmonic mostly came out at 0.4 to 0.9 times their measured conductivities, but CuI at 4 times. The force constants were fitted to the forces in 36 randomly displaced supercells, with Born charges found by perturbation theory with PBEsol+U, on the crystal as relaxed in that, with a U of 4.38 eV on Mo.", "By direction, the solution came to 8.54 W/(m K) in the plane of a and b, and 7.89 along c. The lowest isn't settled, since much of it is tunnelling between modes, which this method overestimates across weakly bound layers or chains. The middle principal value, 8.54, may be too high, since 100% of it is tunnelling between modes, which this method overestimates across weakly bound chains or molecules.", "The heat capacity is 1.74 MJ/(m³ K). In displacements as large as classical thermal motion's, the cubic forces are 15% of the harmonic ones. The strongest bonds set that figure, which says little of a loosely held atom. Over all the modes, most of which carry little heat, the phonons' widths are on average 84.9% of their frequencies, and would be 16.2% without four-phonon scattering. Four-phonon collisions make 88% of the scattering of those that carry the heat.", "Half of the heat is carried by phonons below 34 cm⁻¹, and nine tenths below 680, in a spectrum that reaches 3152 and whose widest gap runs from 1478 to 3017. Half is carried by free paths of over 0.11 nm, in modes that hold 1.1% of the heat capacity. Half is carried by phonons that are faster than 1.2 km/s, and half by those that live longer than 0.11 ps. These medians follow whichever modes still carry the heat, so more scattering can raise them.", "By frequency, in steps of 100 cm⁻¹ from zero, the shares of the heat are 81, 3, 1, 0, 0, 0, 6, 4 and 1%, with 4% above 900. By branch, counted from the lowest at each wavevector, the first 6 carry 24, 20, 10, 15, 6 and 2%, and the other 159 together 23%.", "These are the 8 modes with the largest shares of the heat on this mesh of 150 wavevectors, each with its number of equivalent wavevectors, its frequency, speed and lifetime, and their joint share: branch 1 at q = (0, 0, 1/3), ×2, 13 cm⁻¹, 1.2 km/s, 1.0 ps, 9.0%; branch 2 at q = (0, 0, 1/3), ×2, 13 cm⁻¹, 1.2 km/s, 1.0 ps, 9.0%; branch 4 at q = (4/5, 0, 0), ×4, 34 cm⁻¹, 1.8 km/s, 0.25 ps, 4.2%; branch 3 at q = (1/5, 1/5, 2/3), ×8, 35 cm⁻¹, 1.7 km/s, 0.11 ps, 3.6%; branch 1 at q = (1/5, 0, 1/3), ×8, 14 cm⁻¹, 0.86 km/s, 0.27 ps, 3.3%; branch 2 at q = (1/5, 0, 0), ×4, 10 cm⁻¹, 1.5 km/s, 0.17 ps, 3.1%; branch 2 at q = (1/5, 1/5, 0), ×4, 25 cm⁻¹, 2.3 km/s, 0.08 ps, 2.9%; branch 1 at q = (1/5, 1/5, 0), ×4, 14 cm⁻¹, 1.6 km/s, 0.15 ps, 2.6%. The modes nearest Γ also stand for the longer waves that the mesh misses, so their shares, and those of the lowest frequencies, depend on the mesh. The four-phonon rates are sampled at random, so the lifetime and share of a mode that is scattered mostly that way can be far off.", "It would be 2% higher without four-phonon scattering, the same with one isotope of each element, and the same by relaxation times. Tunnelling between modes gives 100% of it, or 8.3 W/(m K), which is left out of the shares of the heat above. In grains of 100 nm, whose walls scatter every phonon, it is 8.32 W/(m K), or 100% as much. That includes 8.3 W/(m K) of tunnelling, which was calculated again with the walls' scattering added to the modes' widths. Of the heat in those grains, tunnelling aside, half is carried below 34 cm⁻¹ and nine tenths below 681, and the lowest three branches carry 54%. Tunnelling isn't calculated again for the mean values without four-phonon scattering and with one isotope of each element, but is held at 8.3 W/(m K).", "By the fitted force constants, the lowest optical mode at Γ is 25 cm⁻¹, moving the atoms mostly perpendicular to c, with 56% of its kinetic energy on C (31% on C2 and 25% on C1), 33% on H (14% on H2) and 11% on P; and the lowest mode of the waves that double the cell, at q = (1/2, 0, 1/2), is 18 cm⁻¹, moving the atoms mostly perpendicular to c, with 32% of its kinetic energy on C (20% on C2 and 13% on C1), 26% on P, 20% on Mo and 12% on Cl. Under 40 cm⁻¹ the fit can be off by tens of cm⁻¹, and can hide a weak instability. A mode can be low because its atoms are heavy, so these shares needn't show which atom is held most loosely.", "At 300 K its phonons are strongly damped. Heat then also shifts their frequencies, which is left out, and can change the value by a third or more. The widths and the four-phonon share may be too high, and the conductivity too low, since the crystal has stiff bonds, with phonons up to 3152 cm⁻¹, and where such bonds swing, as in a molecular ion, this method can overstate four-phonon scattering. Hydrogen's zero-point motion is large, and its effect on the force constants is left out. In our test, r²SCAN gave LiH 1.5 times its measured conductivity, and NaH 3 times a pressed pellet's.", "Its harmonic spectrum, by frozen waves, leaves it unsettled whether any mode is imaginary. The lowest came out at 10i cm⁻¹ at the zone-boundary point q = (0, 0, 1).", "The remaining notes are on the crystal's structure and ground state.", "The magnetic order is undecided, since the lowest states are too close to rank with confidence. The spins lie 8.9 Å or more apart and hardly couple, so they would be paramagnetic at all but the lowest temperatures.", "The gap depends on the order: in r²SCAN+rVV10 and on the same k-points, another state, with opposed spins and no net moment, has a gap that is 0.08 eV wider."]}, "run_times": {"this_property": ["Drawing of randomly displaced supercells: 7 s on 4 vCPUs (AMD EPYC).", "r²SCAN+rVV10 single point, 40 runs (spin-polarised): from 18 s (165 atoms, 4 k-points) to 2.0 min (275 atoms, 9 k-points) on 16 vCPUs, summing to 30 min.", "PBEsol+U single point, 2 runs (55 atoms, 16 k-points, spin-polarised): 18 to 37 s each on 4 vCPUs (Intel Xeon).", "PBEsol+U search for the lowest filling of the orbitals (55 atoms, 2×2×2 k-mesh, spin-polarised, light settings): 28 s on 4 vCPUs (Intel Xeon).", "PBEsol+U relaxation, 2 runs (55 atoms, spin-polarised): 31 s (75 k-points, 2 steps) and 49 s (16 k-points, 13 steps) on 16 vCPUs (Intel Xeon).", "PBEsol+U single point with band energies, 2 runs (55 atoms, 75 k-points, spin-polarised): 35 s (bands at 15 k-points) and 53 s (bands at 38 k-points) on 16 vCPUs (Intel Xeon).", "PBEsol+U DFPT permittivity and Born charges with their ground state (55 atoms, 16 k-points, further k-points of its own for the field's response, spin-polarised): 40 s on 16 vCPUs (Intel Xeon).", "phono3py and FourPhonon, phonon Boltzmann transport with three-phonon scattering and randomly sampled four-phonon processes, after a fit of force constants to given forces (55 atoms, 150 three-phonon q-points): 11 min on 16 vCPUs (AMD EPYC).", "Together these used 12 vCPU-hours."]}}